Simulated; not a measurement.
{"fragment": "flake-C13", "formula": "C13", "abbreviations": {"flake-C13": "three fused rings of six bare carbon atoms, around one that they share, C13"}, "face": "Rh(111)", "about": "Part of a survey of atoms and small clusters of C, B, Si and P, some with N or O, which a precursor or co-reactant might leave in the thermal atomic layer deposition of Rh on itself. The slab was cut from the crystal at rev-vdW-DF2's lattice (a = 3.811 Å), and is 6.6 Å thick, with its lowest 50% of atoms held. In rev-vdW-DF2's tests of this slab with Cl, CO and an adatom, a finer k-mesh than the energies' moved an energy of adsorption by up to 0.01 eV (0.6%), a wider cell (where the site was the same) by 0.04 eV (2.1%), and more held layers by 0.06 eV (3.0%), where the percentages are of those energies' mean size. The clean slab has no moment in rev-vdW-DF2, but r²SCAN+rVV10 has a magnetic state that is 3 meV an atom lower, which isn't used.", "method": "Plane-wave PAW DFT. rev-vdW-DF2 made the structures and vibrations, from starts that learned potentials proposed, and r²SCAN+rVV10, optB88-vdW and RPBE are single points on those structures. optB88-vdW is close kin to rev-vdW-DF2, so their agreement shows little, and RPBE has no dispersion, so it binds large fragments too weakly. A star marks what is adsorbed. Each fragment is alone in its cell on a clean face, where a film that grows is crowded and rough. Energies are electronic, with no zero-point energy unless they say so. The slab is Rh100, with its lowest 50 atoms held, in a cell of 1.57 nm² by 22.5 Å, with a dipole correction. Its k-mesh is 2×2 shifted for structures and 3×3 for energies, which are extrapolated from a Gaussian smearing of 0.2 eV. Each energy had a search for lower electronic states. rev-vdW-DF2's also tested for a magnet, and the other methods have spin only where it found one. Free molecules and solids were relaxed in rev-vdW-DF2 too, in cells and meshes of their own, and each method has one cutoff for them and the slab. Atoms count as bonded within 1.22 times the sum of their covalent radii plus 0.1 Å, and hollows of different stacking aren't told apart. Wavenumbers are with the slab held still, so by the reduced mass the stretch of a bond to one of its atoms is too low, by up to about half where that atom is much the lighter.", "search": "The learned potential PET-MAD relaxed 112 starts, which were made by docking it at random sites. It then tried 96 changes to the lowest. Another learned potential relaxed 144 more starts. DFT relaxed 2 of the proposed structures.", "known_errors": ["Against 9 binding energies of H, O and small molecules on Ru, Rh and Ir, derived from measurements, the mean absolute error was 0.33 eV (29% of the mean size) in rev-vdW-DF2, 0.49 (43%) in r²SCAN+rVV10, 0.33 (29%) in optB88-vdW and 0.29 (25%) in RPBE. In rev-vdW-DF2, all of them were too strong. RPBE's error is mostly that of NH₃ and two alkanes, which it binds too weakly or not at all. In rev-vdW-DF2, 7 differences between them of over 0.2 eV (0.61 on average) were 25% off, and 100% had the right sign. So rev-vdW-DF2 missed our pass mark (0.2 eV and 25%, with differences under 50% off and 85% right in sign). Trends between faces are barely tested. No measured case had a halogen, a precursor or a large ligand, or was on Mo or a compound.", "No measured case had B, Si, P, a bare cluster or a C–C scission, and the error in an energy of formation grows with each atom.", "A random 75 early fragments were searched again, about three times as hard and from another seed. In rev-vdW-DF2 that found a state over 0.1 eV lower (3% of a mean formation energy) in 6 of them, by at most 0.8 eV. The larger ones among them had had about 50 to 65 starts on PET-MAD, where later ones have 112."], "first_starts_that_became_something_else_on_PET-MAD": {"[C]1[C][C][C]2[C][C]3[C][C][C]([C]1)[C]2[C][C]3*": 1, "[C]1[C][C]2[C]3[C][C][C]1[C]1[C]24[C]2[C][C]2[C]314*": 1}, "formation_energy_eV": {"reaction": "13 CH4(g) → flake-C13* + 26 H2(g)", "rev-vdW-DF2": 20.65, "r²SCAN+rVV10": 22.83, "optB88-vdW": 20.92, "RPBE": 25.1, "range": "4.45 eV, 20% of their mean size (2.18 eV without RPBE)", "signs": "agree"}, "formation_energy_per_atom_eV": {"rev-vdW-DF2": 1.59, "r²SCAN+rVV10": 1.76, "optB88-vdW": 1.61, "RPBE": 1.93}, "in_rev-vdW-DF2": {"bonded": "C to 2 Rh (×6); C to 1 Rh (×6)", "bonds_to_the_slab_Å": {"C1–Rh(s)": [2.03, 2.27], "C2–Rh(s)": [1.96], "C3–Rh(s)": [2.5], "C4–Rh(s)": [2.13, 2.15], "C5–Rh(s)": [2.03, 2.27], "C6–Rh(s)": [1.96], "C7–Rh(s)": [2.51], "C8–Rh(s)": [2.13, 2.15], "C9–Rh(s)": [2.03, 2.26], "C10–Rh(s)": [1.96], "C11–Rh(s)": [2.5], "C12–Rh(s)": [2.13, 2.15]}, "own_bonds_Å": {"C1–C2": 1.41, "C2–C3": 1.44, "C3–C4": 1.48, "C4–C5": 1.42, "C5–C6": 1.41, "C6–C7": 1.44, "C7–C8": 1.48, "C8–C9": 1.42, "C9–C10": 1.41, "C10–C11": 1.44, "C1–C12": 1.42, "C11–C12": 1.48, "C3–C13": 1.48, "C7–C13": 1.48, "C11–C13": 1.48}, "bader_charge_e": -1.51, "bader_charges_e": {"C1": -0.17, "C2": -0.13, "C3": -0.01, "C4": -0.18, "C5": -0.17, "C6": -0.14, "C7": -0.01, "C8": -0.18, "C9": -0.17, "C10": -0.14, "C11": -0.01, "C12": -0.18, "C13": -0.02}, "work_function_eV": {"clean": 5.42, "with_it": 5.41}, "d_band_centre_of_the_bonded_atoms_when_clean_eV": -1.77, "largest_move_of_a_slab_atom_Å": 0.33, "wavenumbers_cm-1": "148 150 216 245 329 330 396 399 399 433 473 474 505 509 510 552 553 599 602 602 664 675 763 770 771 924 925 1045 1046 1073 1092 1098 1101 1201 1222 1223 1286 1305 1306", "poses_and_their_eV_above_it_on_the_structures_mesh": [["C to 2 Rh (×6); C to 1 Rh (×6)", 0.0], ["C to 1 Rh (×6); C to 3 Rh (×6)", 1.52]], "structure_Å": "C1 0.00 0.00 1.64; C2 1.38 0.23 1.77; C3 2.35 -0.75 2.19; C4 3.74 -0.46 1.77; C5 4.61 -1.58 1.64; C6 4.12 -2.89 1.77; C7 2.79 -3.24 2.19; C8 2.34 -4.59 1.77; C9 0.94 -4.78 1.64; C10 0.05 -3.70 1.76; C11 0.41 -2.37 2.19; C12 -0.54 -1.31 1.77; C13 1.85 -2.12 2.44; Rh(s) -0.87 1.05 0.14; Rh(s) 0.48 -1.36 -0.11; Rh(s) 1.82 1.12 0.08; Rh(s) 3.18 -1.31 -0.11; Rh(s) 4.49 0.95 0.32; Rh(s) 5.95 -1.34 0.13; Rh(s) 4.66 -3.72 0.07; Rh(s) 1.87 -3.68 -0.11; Rh(s) 3.18 -5.94 0.31; Rh(s) 0.46 -6.06 0.14; Rh(s) -0.95 -3.76 0.07; Rh(s) -2.13 -1.36 0.33"}, "run_times": ["a search for a fragment's poses with the learned potential PET-MAD (113 atoms): 702 s on 16 vCPUs (Intel Xeon).", "relaxations with a learned potential, and not DFT (113 atoms): 21 s on one shared H100.", "rev-vdW-DF2 relaxation of a slab, 3 runs (100 to 113 atoms): 59 to 449 s each on 16 vCPUs (AMD EPYC, Intel Xeon).", "rev-vdW-DF2 single point on a slab, with a search for lower electronic states, 3 runs (100 to 113 atoms): 47 to 2,051 s each on 16 vCPUs (AMD EPYC, Intel Xeon).", "r²SCAN+rVV10 single point on a slab, with a search for lower electronic states, 2 runs (100 to 113 atoms): 312 to 443 s each on 16 vCPUs (AMD EPYC).", "optB88-vdW single point on a slab, with a search for lower electronic states, 2 runs (100 to 113 atoms): 112 to 120 s each on 16 vCPUs (AMD EPYC).", "RPBE single point on a slab, with a search for lower electronic states, 2 runs (100 to 113 atoms): 87 to 94 s each on 16 vCPUs (AMD EPYC).", "rev-vdW-DF2 force constants of an adsorbate by finite differences in the DFT code, 3 runs (113 atoms): 771 to 1,957 s each on 16 vCPUs (AMD EPYC, Intel Xeon)."]}